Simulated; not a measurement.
{"formula": "La2RhPdGe4", "space_group": "Amm2", "property": "orbital make-up of the electronic states", "method": {"name": "r²SCAN, with Löwdin's projections of the states", "program": "our DFT code", "known_error": "In our tests on 61 crystals, our DFT code and VASP agreed within 0.05 eV on a centre and 1 point on a share nine times in ten, but another choice of orbitals often changes a share by 10 to 60% of itself, and typically moves a centre by 0.1 eV, or by 0.3 for an early metal's d and 0.7 for a metal's p."}, "notes": ["Our DFT code projects the states on free atoms' orbitals, made orthogonal by Löwdin's method, and our own script averages over energy, so counts and shares are approximate.", "A shell's centre is the mean energy of the middle 80% of its filled states, over all its element's atoms, and its marks are the means around their 10% and 90% points. Its count includes its share of the bonds, so a formally empty shell has one too.", "Energies are from the Fermi level, and states are counted down to −12 eV, or −17 for La 5d, Ge 4s and Ge 4p. A shell may have gaps between its marks, so its centre is a mean and needn't be a level. Weight in a distant band can pull a mark far out, and the centre too.", "Densities of states are of both spins, and are converged to about 5%, except beside narrow peaks and in dips. Those at the Fermi level are averaged over about 0.1 eV, so beside a steep edge they take in its tail.", "The rest of the states lies in shells that aren't named, such as most elements' outer s, or in no orbital, as between the atoms. Most metals' empty p shells aren't projected on, so their neighbours' counts and shares take in part of that weight.", "The d shell of La is wide enough to take in part of the neighbours' states, so its weight in the filled states and at the Fermi level can be too high.", "The f shell of La is empty in the free atom, so its count is mixed in from other states, and its weight in the filled states and at the Fermi level depends much on the projection."], "values": {"filled_shells": {"La 5d": {"electrons_per_atom": 2.1, "centre_eV": -2.42, "lower_mark_eV": -8.0, "upper_mark_eV": -0.4}, "La 4f": {"electrons_per_atom": 0.2, "centre_eV": -1.71, "lower_mark_eV": -5.5, "upper_mark_eV": -0.2}, "Rh 4d": {"electrons_per_atom": 8.3, "centre_eV": -2.78, "lower_mark_eV": -4.8, "upper_mark_eV": -1.0}, "Pd 4d": {"electrons_per_atom": 9.2, "centre_eV": -3.88, "lower_mark_eV": -5.4, "upper_mark_eV": -2.2}, "Ge 4s": {"electrons_per_atom": 1.4, "centre_eV": -8.78, "lower_mark_eV": -10.5, "upper_mark_eV": -3.9}, "Ge 4p": {"electrons_per_atom": 2.7, "centre_eV": -2.98, "lower_mark_eV": -6.4, "upper_mark_eV": -0.7}}, "states_at_the_fermi_level_per_eV_per_atom": 0.5, "mean_states_per_eV_per_atom_in_ranges_from_the_fermi_level": {"−1.5 to 0 eV": 0.6, "−0.3 to 0 eV": 0.48, "0 to 0.3 eV": 0.43, "0 to 1.5 eV": 0.37}, "shares_at_the_fermi_level_percent": {"Ge 4p": 35, "La 5d": 29, "Rh 4d": 12, "Pd 4d": 7, "Ge 4s": 7, "La 4f": 5, "the rest": 5}, "states_at_the_fermi_level_per_eV_per_atom_of_its_element": {"La 5d": 0.58, "La 4f": 0.096, "Rh 4d": 0.47, "Pd 4d": 0.3, "Ge 4s": 0.07, "Ge 4p": 0.35}}, "structure": {"cell": {"a": 4.388, "b": 4.398, "c": 17.321}, "sites": [["La", "2a", 0, 0, 0], ["La", "2b", 0.5, 0, 0.2164], ["Rh", "2a", 0, 0, 0.7902], ["Pd", "2b", 0.5, 0, 0.4296], ["Ge", "2a", 0, 0, 0.3578], ["Ge", "2a", 0, 0, 0.6501], ["Ge", "2b", 0.5, 0, 0.5721], ["Ge", "2b", 0.5, 0, 0.8566]], "relaxed_in": "r²SCAN", "starting_structure": "a calculated one from the Open Quantum Materials Database"}, "ground_state": {"method": "r²SCAN", "program": "our DFT code", "energy_above_hull_meV_per_atom": 3, "magnetic_order": "none"}, "notes_on_the_results": {"notes": ["Within 1.5 eV of the Fermi level the density of states, per eV and atom and averaged over about 0.1 eV, is highest (0.71) at −1.45 eV. Within 1.5 eV of the Fermi level it is lowest (0.26) at +1.10 eV."]}, "run_times": {"this_property": ["Our DFT code, r²SCAN single point with density of states (8 atoms, 8×8×8 k-mesh, 3,840-point k-mesh for the density of states): 63 s on 16 vCPUs (AMD EPYC)."]}}